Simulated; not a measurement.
{"formula": "C17H12Mn2O5", "space_group": "Pmn2_1", "property": "relaxed structure and formation energy", "method": {"name": "r²SCAN+rVV10", "program": "dft", "known_error": "On molecular and organic crystals with hydrogen in our tests, none with a Hubbard U, it put 14 formation energies 0.1 eV per atom below their measured enthalpies, and made volumes 5% too small, on average. Its competing phases and elements may have used any of our builds. Put on one zero, their energies agreed within 0.13 meV per atom in nine of ten, but about one magnetic run in fifty ended in another state."}, "notes": ["The hull is built from a list of measured and predicted phases of these elements, in the same method. Most of those were relaxed by a learned potential and then loosely by DFT, which in a few left the potential's cell as it was.", "In our tests the cohesive energies of 22 transition metals missed by 0.4 eV per atom on average, and a compound carries its elements' errors in proportion.", "The formation energy leaves out zero-point energy, which matters with so much hydrogen.", "The cohesive energy is relative to free atoms, and not to free molecules.", "An organic compound can lie far above the hull and still keep, since its bonds change only over high barriers.", "The groups are judged by their atoms' distances, and leave out bonds to metals.", "A label such as Mn1 counts that element's sites, in the structure's order.", "The formation energy is relative to antiferromagnetic δ-Mn (lower in r²SCAN+rVV10 than its usual form), H₂ molecules, graphite and O₂ molecules.", "Our list of phases has no other structure of this formula, so none was compared.", "In a crystal of molecules, the gap in r²SCAN+rVV10 was typically 35 to 45% narrower than by G₀W₀ in our tests."], "values": {"formation_energy_eV_per_atom": -0.25, "energy_above_hull_meV_per_atom": 300, "cohesive_energy_eV_per_atom": 5.26, "band_gap_eV": 2.41, "gap_is_direct": true, "least_direct_gap_eV": 2.41, "density_g_per_cm3": 1.9, "volume_Å3_per_atom": 9.86, "magnetic_order": "none", "covalent_groups_of_non_metals_per_formula_unit": {"C12H12": 1, "CO": 5}, "dimensions_of_bonding": 0, "is_polar": true, "nearest_neighbours_Å": {"H–C": 1.08, "C–O": 1.16, "C–C": 1.4, "Mn–C": 1.76}, "neighbours": {"Mn1": "7 C (3 at 1.76 to 1.78 and 4 at 2.15 to 2.24 Å) and 1 Mn at 2.93 Å [2 more C at 2.68 Å]", "Mn2": "8 C (2 at 1.76 and 6 at 2.12 to 2.18 Å, the nearest two 84° apart) and 1 Mn at 2.93 Å", "H1, H2, H3, H4, H5 and H6": "1 C at 1.08 to 1.09 Å", "C1, C5 and C6": "1 O at 1.16 Å and 1 Mn at 1.76 to 1.78 Å (O–C–Mn 174 to 176°)", "C2, C3 and C7": "1 H at 1.08 Å, 2 C at 1.40 to 1.45 Å (C–C–C 118 to 123°) and 1 Mn at 2.12 to 2.24 Å", "C4 and C8": "3 C at 1.41 to 1.50 Å and 1 Mn at 2.17 to 2.18 Å", "C9": "3 H at 1.09 Å and 1 C at 1.50 Å", "O1, O2 and O3": "1 C at 1.16 Å"}, "lowest_mixture_of_other_formulas": [{"formula": "C", "share_of_atoms": 0.417}, {"formula": "CH4", "space_group": "I-43m", "share_of_atoms": 0.278, "formation_energy_eV_per_atom": -0.258, "structure_is_from": "the Materials Project"}, {"formula": "MnO(OH)", "space_group": "P2_1/c", "share_of_atoms": 0.222, "formation_energy_eV_per_atom": -1.754, "structure_is_from": "the Materials Project"}, {"formula": "H2O", "space_group": "R-3", "share_of_atoms": 0.083, "formation_energy_eV_per_atom": -1.067, "structure_is_from": "the Materials Project"}], "energy_above_that_mixture_meV_per_atom": 300}, "structure": {"cell": {"a": 12.666, "b": 6.871, "c": 8.159}, "sites": [["Mn", "2a", 0, 0.0064, -0.0041], ["Mn", "2a", 0, 0.8323, 0.3243], ["H", "4b", 0.097, 0.5215, 0.5165], ["H", "4b", 0.1, 0.8227, 0.7232], ["H", "4b", 0.1932, 0.7684, 0.9834], ["H", "4b", 0.2307, 0.4793, 0.6861], ["H", "4b", 0.2594, 0.5887, 0.3938], ["H", "4b", 0.2595, 0.7685, 0.2395], ["C", "2a", 0, 0.1855, 0.8409], ["C", "4b", 0.056, 0.7844, 0.8321], ["C", "4b", 0.0554, 0.5571, 0.4047], ["C", "4b", 0.0573, 0.6605, 0.1204], ["C", "4b", 0.0932, 0.9786, 0.4253], ["C", "4b", 0.1069, 0.1269, 0.0957], ["C", "4b", 0.1084, 0.7503, 0.9802], ["C", "4b", 0.114, 0.6065, 0.2622], ["C", "4b", 0.2319, 0.6226, 0.2706], ["O", "2a", 0, 0.3135, 0.7488], ["O", "4b", 0.1514, 0.0762, 0.4989], ["O", "4b", 0.181, 0.2024, 0.1482]], "relaxed_in": "r²SCAN+rVV10", "before_relaxation": {"source": "a measured one from the Crystallography Open Database", "space_group": "Pmn2_1", "cell": {"a": 12.956, "b": 7.105, "c": 8.327}, "sites": [["Mn", "2a", 0, 0.0063, 0], ["Mn", "2a", 0, 0.8364, 0.321], ["H", "4b", 0.0906, 0.555, 0.497], ["H", "4b", 0.092, 0.8256, 0.7448], ["H", "4b", 0.1776, 0.781, 0.9896], ["H", "4b", 0.246, 0.4957, 0.7325], ["H", "4b", 0.2478, 0.6473, 0.3756], ["H", "4b", 0.2497, 0.7211, 0.1982], ["C", "2a", 0, 0.1777, 0.8434], ["C", "4b", 0.0541, 0.7912, 0.8394], ["C", "4b", 0.0546, 0.5657, 0.3967], ["C", "4b", 0.0557, 0.6718, 0.1204], ["C", "4b", 0.0924, 0.9787, 0.4203], ["C", "4b", 0.1031, 0.1312, 0.097], ["C", "4b", 0.1046, 0.7586, 0.9846], ["C", "4b", 0.1111, 0.6172, 0.2585], ["C", "4b", 0.2258, 0.6224, 0.2675], ["O", "2a", 0, 0.3001, 0.7511], ["O", "4b", 0.1512, 0.0682, 0.4923], ["O", "4b", 0.1737, 0.2092, 0.1482]]}}, "measured": ["Measured at 298 K: a = 12.956 Å, b = 7.105 Å and c = 8.327 Å (Journal of the American Chemical Society, 2005; COD 4100525). The relaxed volume is 7.4% smaller. In the measured cell, the relaxed fractional coordinates put every atom but H within 0.11 Å of its measured place, and every H within 0.50 Å. A measured place of H is often rough, above all where it was found with X-rays, which hardly see H and put it too near the atom that it is bonded to."], "notes_on_the_results": {"notes": ["DFT reaches this structure both by itself and after a learned potential has taken the relaxation's first steps. No distortion of lower symmetry was looked for, except any that an order of spins or orbitals brings, so the crystal may be unstable against one.", "Its volume ends 7% smaller than in the measured structure from which it began. The calculation leaves out thermal and zero-point expansion.", "The strongest bonds, judged by their lengths, form separate Mn₂H₁₂C₁₇O₅ groups, and the shortest contact between those is H–H at 2.21 Å. Between atoms other than H it is C–O at 3.05 Å.", "No moments survive from a start with parallel spins.", "The band gap is direct, at Γ. The valence bands are as high at a point near k = (0, 0.24, 0), to within 0.01 eV. Here k is in the reciprocal axes of the conventional cell."]}, "run_times": {"relaxation_and_ground_state": ["The learned potential PET-OMat, first guess at the structure, which DFT may not use (72 atoms): 40 s on 4 vCPUs (AMD EPYC).", "r²SCAN+rVV10 single point, 2 runs (72 atoms, spin-polarised): 36 s (12 k-points) and 41 s (18 k-points) on 16 vCPUs (Intel Xeon).", "r²SCAN+rVV10 relaxation, 4 runs (72 atoms): from 11 s (18 k-points, 2 steps) to 62 s (12 k-points, 15 steps) on 16 vCPUs, summing to 2.1 min.", "r²SCAN+rVV10 single point with band energies, 2 runs (72 atoms, 18 k-points): 30 s (bands at 19 k-points) and 78 s (bands at 61 k-points) on 16 vCPUs (Intel Xeon).", "Together these used 86 vCPU-minutes."]}}